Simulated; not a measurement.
{"formula": "RbNa2AgBr4", "space_group": "Cmcm", "property": "spin–orbit splittings at the band edges", "method": {"name": "r²SCAN with spin–orbit coupling", "program": "dft", "known_error": "In our tests on 11 semiconductors with no atom heavier than tellurium, r²SCAN's split-off energies were typically 5% under the measured ones (in Carrier and Wei, arXiv:cond-mat/0403409), while its gaps are usually too narrow, and its spin splittings have had only one test against measurement (Sakano et al., arXiv:1205.3005)."}, "notes": ["The bands, and so the gap, were made self-consistent with spin–orbit coupling, with no atom moved.", "The crystal has an inversion, which with time reversal keeps every level twofold, so no band's spins are split.", "The remaining notes are on the crystal's structure and ground state.", "r²SCAN+rVV10 puts Cu's and Ag's filled d levels too high, so such a compound's gap is typically 1 to 2 eV too narrow, and can close."], "structure": {"cell": {"a": 4.37, "b": 14.642, "c": 14.771}, "sites": [["Rb", "4c", 0, 0.1282, 0.25], ["Na", "8f", 0, 0.3759, 0.0528], ["Ag", "4c", 0, 0.8512, 0.25], ["Br", "4a", 0, 0, 0], ["Br", "4c", 0, 0.4544, 0.25], ["Br", "8f", 0, 0.2599, 0.6083]], "relaxed_in": "r²SCAN+rVV10", "starting_structure": "a calculated one from the Alexandria database"}, "values": {"r²SCAN_gap_without_the_coupling_eV": 3.46, "r²SCAN_gap_with_the_coupling_eV": 3.39, "valence_top_at": "Γ", "conduction_bottom_at": "Γ", "valence_spin_splitting_meV": 0, "valence_spin_splitting_coefficient_α_eV_Å": 0, "conduction_spin_splitting_meV": 0, "conduction_spin_splitting_coefficient_α_eV_Å": 0}, "ground_state": {"method": "r²SCAN+rVV10", "program": "dft", "energy_above_hull_meV_per_atom": 35, "magnetic_order": "none"}, "notes_on_the_results": {"notes": ["Without the coupling, neither edge is a threefold level that lies clear of the other bands, so no split-off energy is given."]}, "run_times": {"this_property": ["r²SCAN single point, 2 runs (16 atoms): 7 s (24 k-points) and 12 s (80 k-points) on 4 vCPUs (AMD EPYC).", "r²SCAN single point with band energies (16 atoms, 24 k-points, bands at 60 k-points): 11 s on 16 vCPUs (Intel Xeon).", "r²SCAN single point with band energies (16 atoms, 24 k-points, bands at 5 k-points): 7 s on 4 vCPUs (AMD EPYC).", "r²SCAN+SOC single point with band energies (16 atoms, 24 k-points, with a search for the band edges over many further k-points): 10 s on 16 vCPUs (AMD EPYC).", "Together these used 7.3 vCPU-minutes."]}}